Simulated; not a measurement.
{"title": "Co-reactant's ligand exchange, on β-Si₃N₄(0001) with 6.0 NH₂ and 6.0 NH per nm²: first Hf(NEtMe)₄ binds at N–H and loses NEtMe as HNEtMe; and in this step N₂H₄ replaces the grafted group's NEtMe with NHNH₂, releasing HNEtMe", "sort": "co-reactant's ligand exchange", "process": "Steps of this sort occur in a co-reactant's half-cycle of atomic layer deposition. These molecules and this surface are one of many combinations that were calculated for comparison, and need not be a working process.", "equation": "N–Hf(NEtMe)₃* + N₂H₄ → N–Hf(NEtMe)₂(NHNH₂)* + HNEtMe", "notation": "A star marks what is bound to the surface. The atoms before a grafted atom count the surface's hydrogens that its ligands have taken, and it may be bonded to more. NEtMe is ethylmethylamido.", "surface": "β-Si₃N₄(0001) with 6.0 NH₂ and 6.0 NH per nm², carrying the product of N–H* + Hf(NEtMe)₄ → N–Hf(NEtMe)₃* + HNEtMe. Its Hf atom is bonded to one NH and one NH₂ of the face's own", "molecules": ["Hf(NEtMe)₄, tetrakis(ethylmethylamido)hafnium (TEMAH)", "N₂H₄, hydrazine", "HNEtMe, ethylmethylamine"], "series": [{"series": "on several surfaces: first Hf(NEtMe)₄ binds at X–H and loses NEtMe as HNEtMe; and in this step N₂H₄ replaces the grafted group's NEtMe with NHNH₂, releasing HNEtMe", "what_changes": "the surface", "here": "β-Si₃N₄(0001) with 6.0 NH₂ and 6.0 NH per nm²"}, {"series": "on β-Si₃N₄(0001) with 6.0 NH₂ and 6.0 NH per nm²: first M(NEtMe)₄ binds at N–H and loses NEtMe as HNEtMe; and in this step N₂H₄ replaces the grafted group's NEtMe with NHNH₂, releasing HNEtMe", "what_changes": "the central atom M", "here": "Hf"}, {"series": "on β-Si₃N₄(0001) with 6.0 NH₂ and 6.0 NH per nm²: first HfL₄ binds at N–H and loses L as HL; and in this step N₂H₄ replaces the grafted group's L with NHNH₂, releasing HL", "what_changes": "the ligand L", "here": "NEtMe"}, {"series": "on β-Si₃N₄(0001) with 6.0 NH₂ and 6.0 NH per nm²: first Hf(NEtMe)₄ binds at N–H and loses NEtMe as HNEtMe; and in this step HY replaces the grafted group's NEtMe with Y, releasing HNEtMe", "what_changes": "the molecule HY", "here": "N₂H₄"}], "method": {"slab": "The slab was cut from the bulk crystal, with five atomic planes. Its lowest layers are held at the bulk's places, and their cut bonds are capped with H. Its top was annealed with the learned potential PET-MAD-S 1.6, and r²SCAN+rVV10 then chose among several forms. The cell has r²SCAN+rVV10's own lattice constants. The crystal's own narrow channels run straight through the slab, to its held back. For this record DFT relaxed all but the 60 held atoms of the slab's 195 (HfSi₄₅C₉H₆₈N₇₂), in a periodic cell of 13.16 by 13.16 Å at 120° (1.50 nm²) that is 27.5 Å high.", "dft": "Plane-wave PAW DFT in our DFT code, with a cutoff of 510 eV (around which the plane waves fade out), the Γ point alone, Gaussian smearing of 0.01 eV and a dipole correction. Each gas is one molecule in a box, at the same cutoff. Structures were converged on r²SCAN+rVV10's own forces, to 0.03 eV/Å unless a doubt says otherwise, by our optimiser, in which a learned potential only chooses the next point. Each energy is then a single point with a search for lower electronic states, magnetic ones included. The values in HSE06-D3(BJ), rev-vdW-DF2, RPBE and ωB97M-V are such single points on r²SCAN+rVV10's structures, and not those methods' own minima or saddles. RPBE has no dispersion term, so can put a state that dispersion binds, as it does a large adsorbed molecule, far too high.", "search": "Paths were searched with the potential PET-MAD (PET-MAD-S 1.6, learned from r²SCAN without spin), with D3(BJ) added. From 10 choices of reacting atoms it relaxed 224 poses with the bonds half made, tried to climb from 33 of them to saddles, and drove the bonds from 20 other starts, and found 38 paths, repeats included. The choices were of these sorts: at the grafted Hf, with the molecule's hydrogen going straight to the NEtMe; at the grafted Hf, with the molecule's proton passed on by an NH bonded to one Hf and one Si; at the grafted Hf, with the molecule's proton passed on by an NH₂ bonded to one Si; at the grafted Hf, with the molecule's proton passed on by an NH bonded to two Si; at the grafted Hf, with the molecule's proton passed on by an NH₂ bonded to one Hf and one Si. A second learned potential made 192 further searches for saddles and relaxed 200 poses of the adsorbed gas. The path that is given began as the second potential's proposal. 8 of the lowest paths were then tried in DFT. The record gives one that runs downhill from the gas if there is one, and otherwise the lowest, preferring those without side reactions. Each saddle has a negative curvature in DFT, and was followed down on both sides. A lower path, or another reaction altogether, may exist. Any barrier between the gas and the path's start wasn't searched for in DFT.", "zero_point_terms": "They are harmonic, from the vibrations of 12 atoms at and around the reacting bonds, with all the others held. Each is for r²SCAN+rVV10's own states, and needn't suit a method whose value is between others. None is given for a value whose free molecule isn't wholly among those atoms.", "warnings": "The optimiser's points go through the program's interface for dynamics, which can warn of a trajectory's energy whenever the search jumps to an unrelated structure. A real change of electronic state at a given structure shows against its single point, and is then listed as a doubt."}, "known_errors": ["This sort of step missed our check against measurements. Against 4 measured apparent activation energies, of silanes with silica's OH and of water with Al–CH₃, with zero-point terms added, r²SCAN+rVV10 was off by 0.27 eV on average (31% of their mean size), and too low in 2. On the same structures the error was 0.26 eV (30%) in HSE06-D3(BJ), 0.28 eV (33%) in rev-vdW-DF2, 0.48 eV (56%) in RPBE. Of 5 differences over 0.3 eV between those cases, r²SCAN+rVV10 had the right sign in 3, and was off by 0.45 eV (55%) on average. One reference was measured in supercritical CO₂, and one is our slope through two measured rates. No barrier of a metal precursor, or on a nitride, was checked. As a rough test of energies, one molecule's ligand exchanges in r²SCAN+rVV10 released this share of a whole cycle's measured heat, which includes the film's condensation: 72% for Al₂O₃.", "In 97 random steps of this kind, searched with one potential, a second search with twice the tries found a path more than 0.1 eV lower, or one with no barrier, in 16, where barriers averaged 0.9 eV. Three slower ones hadn't ended, and neither search can find a mechanism that wasn't among its routes.", "On our structures, mostly of non-metals, VASP's single points repeated 133 of r²SCAN+rVV10's barriers to 0.008 eV on average (1% of their mean size), and 159 reaction energies to 0.012 eV (1%). A finer k-mesh moved such values by under 0.01 eV on average (under 1%), and by 0.17 eV at most.", "Energies are electronic ones, extrapolated to no smearing, with no zero-point, thermal or entropy terms and no spin–orbit coupling. They hold for this slab and coverage, and the slab's size wasn't varied for this case."], "doubts": ["Some of these results are doubtful; see the notes after them."], "reacting_bonds": {"site_and_mechanism": "at the grafted Hf, with the molecule's hydrogen going straight to the NEtMe", "bonds_to_form": ["H198–N186", "Hf159–N196"], "bonds_to_break": ["N196–H198"], "bonds_free_to_break_or_stay": ["Hf159–N186"]}, "outcome": "One saddle was found on the path.", "values": [{"quantity": "barrier", "definition": "The energy of the saddle less that of the adsorbed complex. The path itself starts 0.56 eV above the latter, and no barrier between those two was calculated.", "eV": {"r²SCAN+rVV10": 1.08, "HSE06-D3(BJ)": 1.1, "rev-vdW-DF2": 1.04, "RPBE": 1.3, "ωB97M-V": 1.18}, "agreement": "The slab's 4 methods with dispersion span 0.14 eV, or 13% of r²SCAN+rVV10's value.", "zero_point_term_to_add_eV": {"r²SCAN+rVV10": -0.16}}, {"quantity": "saddle's energy from the gas", "definition": "The energy of the saddle less that of the reactants apart. It's negative where the saddle lies below the gas's level.", "eV": {"r²SCAN+rVV10": 0.23, "HSE06-D3(BJ)": 0.3, "rev-vdW-DF2": 0.29, "RPBE": 0.95, "ωB97M-V": 0.42}, "agreement": "The slab's 4 methods with dispersion agree on the sign, and span 0.19 eV, or 83% of r²SCAN+rVV10's value. RPBE, without dispersion, has the same sign as r²SCAN+rVV10."}, {"quantity": "reverse barrier", "definition": "The energy of the saddle less that of the path's end.", "eV": {"r²SCAN+rVV10": 0.6, "HSE06-D3(BJ)": 0.6, "rev-vdW-DF2": 0.54, "RPBE": 0.45, "ωB97M-V": 0.73}, "agreement": "The slab's 4 methods with dispersion span 0.19 eV, or 32% of r²SCAN+rVV10's value.", "zero_point_term_to_add_eV": {"r²SCAN+rVV10": -0.15}}, {"quantity": "adsorption energy", "definition": "The energy of the adsorbed complex less that of the reactants apart. It's negative where the gas binds. The value includes a change of the surface's own, in which N142–Hf159 parted. Only places near the reacting sites were searched.", "eV": {"r²SCAN+rVV10": -0.85, "HSE06-D3(BJ)": -0.8, "rev-vdW-DF2": -0.76, "RPBE": -0.35, "ωB97M-V": -0.76}, "agreement": "The slab's 4 methods with dispersion agree on the sign, and span 0.09 eV, or 11% of r²SCAN+rVV10's value. RPBE, without dispersion, has the same sign as r²SCAN+rVV10."}, {"quantity": "reaction energy", "definition": "The energy of the products apart less that of the reactants apart. It's negative where the step releases energy. The surface after was relaxed from this path's end, and may not be in its lowest form.", "eV": {"r²SCAN+rVV10": -0.17, "HSE06-D3(BJ)": -0.17, "rev-vdW-DF2": -0.17, "RPBE": -0.62, "ωB97M-V": -0.11}, "agreement": "The slab's 4 methods with dispersion agree on the sign, and span 0.06 eV, or 35% of r²SCAN+rVV10's value. RPBE, without dispersion, has the same sign as r²SCAN+rVV10."}, {"quantity": "reaction energy to the lowest product found", "definition": "The same equation's energy, to the lowest product of a separate search over sites and conformers, which a learned potential proposed and DFT relaxed. No path to that product was calculated. This case's series take this value. Its route or site, before it relaxed: at the grafted Hf, with the molecule's proton passed on by an NH bonded to two Si. In it N105 is bonded to H198, Si69 and Si92; Hf159 is bonded to N162, N174, N134, N196 and N142; N196 is bonded to H199, N197 and Hf159; H198 is bonded to N105.", "eV": {"r²SCAN+rVV10": -0.48, "HSE06-D3(BJ)": -0.44, "rev-vdW-DF2": -0.45, "RPBE": -0.59, "ωB97M-V": -0.4}, "agreement": "The slab's 4 methods with dispersion agree on the sign, and span 0.08 eV, or 17% of r²SCAN+rVV10's value. RPBE, without dispersion, has the same sign as r²SCAN+rVV10."}, {"quantity": "reaction energy before anything leaves", "definition": "The energy of the path's end less that of the reactants apart.", "eV": {"r²SCAN+rVV10": -0.36, "HSE06-D3(BJ)": -0.3, "rev-vdW-DF2": -0.26, "RPBE": 0.5, "ωB97M-V": -0.31}, "agreement": "The slab's 4 methods with dispersion agree on the sign, and span 0.10 eV, or 28% of r²SCAN+rVV10's value. RPBE, without dispersion, has the opposite sign to r²SCAN+rVV10."}, {"quantity": "desorption energy of what leaves", "definition": "The energy of the products apart less that of the path's end. It includes the surface's relaxation afterwards, and no barrier to it was searched for.", "eV": {"r²SCAN+rVV10": 0.19, "HSE06-D3(BJ)": 0.13, "rev-vdW-DF2": 0.09, "RPBE": -1.12, "ωB97M-V": 0.21}, "agreement": "The slab's 4 methods with dispersion agree on the sign, and span 0.12 eV, or 63% of r²SCAN+rVV10's value. RPBE, without dispersion, has the opposite sign to r²SCAN+rVV10."}], "rate_constants": {"about": "log₁₀ of rates in s⁻¹ over one saddle at one site, by harmonic transition-state theory. Each takes its method's energies, and r²SCAN+rVV10's quantum vibrations of the atoms that the zero-point terms cover, with those under 50 cm⁻¹ raised to that. The spread is that of the methods with dispersion. It isn't the whole error, since tunnelling, other paths, anharmonic motion and the other atoms' entropy are left out. None is given where a barrier is too low for the theory, or from a molecule that the method binds by under 3kT. They haven't been checked against measurements, and aren't rates of growth or etching.", "tables": [{"of": "From the adsorbed complex over the saddle. The molecule can desorb instead, so this doesn't rank gases by how readily they react.", "rates": [{"celsius": 100, "log10_per_second": {"r²SCAN+rVV10": 0.5, "HSE06-D3(BJ)": 0.2, "rev-vdW-DF2": 1.0, "RPBE": -2.6, "ωB97M-V": -0.9}, "spread_in_decades": 1.9}, {"celsius": 200, "log10_per_second": {"r²SCAN+rVV10": 3.2, "HSE06-D3(BJ)": 2.9, "rev-vdW-DF2": 3.6, "RPBE": 0.8, "ωB97M-V": 2.1}, "spread_in_decades": 1.5}, {"celsius": 300, "log10_per_second": {"r²SCAN+rVV10": 4.9, "HSE06-D3(BJ)": 4.7, "rev-vdW-DF2": 5.2, "RPBE": 2.9, "ωB97M-V": 4.1}, "spread_in_decades": 1.1}, {"celsius": 400, "log10_per_second": {"r²SCAN+rVV10": 6.2, "HSE06-D3(BJ)": 6.0, "rev-vdW-DF2": 6.4, "RPBE": 4.5, "ωB97M-V": 5.4}, "spread_in_decades": 1.0}]}, {"of": "Backwards from the path's end over the saddle. The molecule can desorb instead, so this doesn't rank gases by how readily they react.", "rates": [{"celsius": 100, "log10_per_second": {"r²SCAN+rVV10": 6.9, "HSE06-D3(BJ)": 6.9, "rev-vdW-DF2": null, "RPBE": null, "ωB97M-V": 5.1}}, {"celsius": 200, "log10_per_second": {"r²SCAN+rVV10": 8.2, "HSE06-D3(BJ)": null, "rev-vdW-DF2": null, "RPBE": null, "ωB97M-V": 6.8}}, {"celsius": 300, "log10_per_second": {"r²SCAN+rVV10": 9.1, "HSE06-D3(BJ)": null, "rev-vdW-DF2": null, "RPBE": null, "ωB97M-V": 7.9}}, {"celsius": 400, "log10_per_second": {"r²SCAN+rVV10": null, "HSE06-D3(BJ)": null, "rev-vdW-DF2": null, "RPBE": null, "ωB97M-V": 8.8}}]}]}, "states": {"about": "All of these are r²SCAN+rVV10's, unless a key names another method. An atom's number is its place in the cell, and a bonded neighbour is any atom within about 1.3 times the sum of the covalent radii, which at a saddle can be a mere contact. Energies count from the surface before the step, with any arriving gas far away. An imaginary wavenumber is from DFT's curvature along a direction that the optimiser's model gave, so its size is a lower limit. Stiff vibrations are the harmonic ones above 1300 cm⁻¹, of the atoms around the reacting bonds alone. A slab's gap and edges are those of the whole thin slab at its k-points, surface states and underside included, so they aren't the material's own. Where a molecule has no bound empty level, its LUMO is a state of its box. The dipole is the whole cell's, and is positive where its positive end is on top.", "in_order": [{"state": "the surface before the step", "is": "a minimum", "lengths_Å": {"Hf159–N186": 2.12}, "bonded_neighbours_Å": {"Hf159": "N174 2.06, N162 2.06, N134 2.11, N186 2.12, N142 2.64", "N186": "C185 1.45, C187 1.46, Hf159 2.12"}, "bader_charges_e": {"Hf159": 2.48, "N186": -1.26}, "gap_eV": {"r²SCAN+rVV10": 3.35, "HSE06-D3(BJ)": 3.91}, "band_edges_from_the_vacuum_eV": {"r²SCAN+rVV10": {"highest_filled": -4.3, "lowest_empty": -0.94}, "HSE06-D3(BJ)": {"highest_filled": -4.88, "lowest_empty": -0.97}}, "dipole_e_Å": 0.33}, {"state": "the arriving gas", "is": "a molecule of N₂H₄", "lengths_Å": {"N196–H198": 1.02}, "stiff_vibrations_per_cm": [1328, 1676, 3446, 3549], "bonded_neighbours_Å": {"N196": "H199 1.01, H198 1.02, N197 1.43", "H198": "N196 1.02"}, "bader_charges_e": {"N196": -0.69, "H198": 0.33}, "homo_lumo_gap_eV": {"r²SCAN+rVV10": 5.77, "HSE06-D3(BJ)": 6.32}}, {"state": "the adsorbed complex", "is": "a minimum off the path, the lowest that was found with the gas whole, which may lie at another site", "energy_eV": -0.85, "lengths_Å": {"N196–H198": 1.03, "N196–Hf159": 2.46, "H198–Hf159": 2.94}, "stiff_vibrations_per_cm": [1309, 1372, 1680, 3302, 3364], "bonded_neighbours_Å": {"Hf159": "N162 2.05, N186 2.08, N174 2.08, N134 2.10, N196 2.46", "N196": "H199 1.02, H198 1.03, N197 1.44, Hf159 2.46", "H198": "N196 1.03"}, "bader_charges_e": {"Hf159": 2.48, "N196": -0.81, "H198": 0.39, "sum over the atoms from the gas": -0.01}, "gap_eV": {"r²SCAN+rVV10": 3.57, "HSE06-D3(BJ)": 4.12}, "dipole_e_Å": 0.4, "other_bonds_since_the_reactants": "N142–Hf159 parted"}, {"state": "the path's start", "is": "a minimum", "energy_eV": -0.28, "lengths_Å": {"H198–N186": 2.27, "Hf159–N196": 2.65, "N196–H198": 1.02, "Hf159–N186": 2.09}, "other_bonds_since_the_reactants": "N142–Hf159 parted"}, {"state": "the saddle", "is": "a saddle", "energy_eV": 0.23, "lengths_Å": {"H198–N186": 1.3, "Hf159–N196": 2.37, "N196–H198": 1.3, "Hf159–N186": 2.28}, "angles_deg": {"N196–H198–N186": 152, "Hf159–N186–H198": 73, "H198–N196–Hf159": 69, "N186–Hf159–N196": 66}, "imaginary_wavenumber_per_cm": 1158, "stiff_vibrations_per_cm": [1350, 1606, 1742, 3420], "bonded_neighbours_Å": {"Hf159": "N162 2.03, N134 2.07, N174 2.09, N186 2.28, N196 2.37, H198 2.27", "N186": "H198 1.30, C187 1.46, C185 1.46, Hf159 2.28", "N196": "H199 1.02, H198 1.30, N197 1.44, Hf159 2.37", "H198": "N186 1.30, N196 1.30, Hf159 2.27"}, "bader_charges_e": {"Hf159": 2.49, "N186": -1.23, "N196": -0.91, "H198": 0.47}, "gap_eV": {"r²SCAN+rVV10": 3.54, "HSE06-D3(BJ)": 4.1}, "dipole_e_Å": 0.68, "other_bonds_since_the_reactants": "N142–Hf159 parted"}, {"state": "the path's end", "is": "a minimum", "energy_eV": -0.36, "lengths_Å": {"H198–N186": 1.03, "Hf159–N196": 2.13, "N196–H198": 2.5, "Hf159–N186": 2.45}, "stiff_vibrations_per_cm": [1310, 1388, 1424, 3333, 3458], "bonded_neighbours_Å": {"Hf159": "N162 2.04, N134 2.08, N174 2.12, N196 2.13, N186 2.45", "N186": "H198 1.03, C187 1.48, C185 1.49, Hf159 2.45", "N196": "H199 1.02, N197 1.43, Hf159 2.13", "H198": "N186 1.03"}, "bader_charges_e": {"Hf159": 2.48, "N186": -1.12, "N196": -0.92, "H198": 0.42}, "gap_eV": {"r²SCAN+rVV10": 3.43, "HSE06-D3(BJ)": 3.95}, "dipole_e_Å": 0.7, "other_bonds_since_the_reactants": "N142–Hf159 parted"}, {"state": "the surface after the step", "is": "a minimum", "lengths_Å": {"Hf159–N196": 2.03}, "stiff_vibrations_per_cm": [3540], "bonded_neighbours_Å": {"Hf159": "N196 2.03, N162 2.04, N134 2.06, N174 2.09, N197 2.38", "N196": "H199 1.01, N197 1.43, Hf159 2.03"}, "bader_charges_e": {"Hf159": 2.46, "N196": -0.91}, "gap_eV": {"r²SCAN+rVV10": 3.59, "HSE06-D3(BJ)": 4.1}, "band_edges_from_the_vacuum_eV": {"r²SCAN+rVV10": {"highest_filled": -4.37, "lowest_empty": -0.78}, "HSE06-D3(BJ)": {"highest_filled": -4.96, "lowest_empty": -0.87}}, "dipole_e_Å": 0.66, "other_bonds_since_the_reactants": "Hf159–N197 formed, and N142–Hf159 parted"}, {"state": "the leaving gas", "is": "a molecule of C₃H₉N", "lengths_Å": {"H198–N186": 1.01}, "stiff_vibrations_per_cm": [1473, 3492], "bonded_neighbours_Å": {"N186": "H198 1.01, C187 1.45, C185 1.45", "H198": "N186 1.01"}, "bader_charges_e": {"N186": -1.03, "H198": 0.33}, "homo_lumo_gap_eV": {"r²SCAN+rVV10": 5.15, "HSE06-D3(BJ)": 5.6}}]}, "structures": {"about": "Positions in Å of the reacting groups and the atoms that hold them, with the vacuum along +z. The slab is periodic in its plane, so two bonded atoms may be printed a cell apart. The minima and saddles are r²SCAN+rVV10's.", "the path's start": "N134 1.97 9.12 14.58; Hf159 2.19 10.02 16.47; N162 1.38 8.66 17.77; N174 4.18 9.69 16.98; C184 1.27 14.25 17.48; C185 2.34 13.33 16.87; N186 2.28 11.94 17.29; C187 2.45 11.83 18.73; H188 1.39 15.26 17.08; H189 1.35 14.31 18.56; H190 0.27 13.91 17.22; H191 3.33 13.75 17.13; H192 2.23 13.38 15.79; H193 1.57 12.17 19.30; H194 3.31 12.42 19.09; H195 2.63 10.80 19.03; N196 -0.27 10.99 16.53; N197 -1.50 11.07 15.79; H198 0.16 11.92 16.47; H199 -0.42 10.80 17.52; H200 -2.22 11.56 16.31; H201 -1.84 10.14 15.54", "the saddle": "N134 1.90 9.04 14.55; Hf159 1.87 9.78 16.48; N162 1.41 8.20 17.68; N174 3.88 9.88 17.05; C184 0.66 14.07 17.59; C185 1.81 13.13 17.27; N186 1.53 11.73 17.61; C187 1.62 11.49 19.05; H188 0.91 15.09 17.29; H189 0.42 14.09 18.66; H190 -0.23 13.77 17.04; H191 2.71 13.47 17.80; H192 2.01 13.19 16.20; H193 1.02 12.20 19.62; H194 2.65 11.55 19.42; H195 1.24 10.49 19.29; N196 -0.41 10.37 16.73; N197 -1.37 11.05 15.90; H198 0.36 11.27 17.27; H199 -0.88 9.78 17.41; H200 -1.97 11.64 16.47; H201 -1.96 10.37 15.42", "the path's end": "N134 1.96 9.04 14.55; Hf159 1.70 9.69 16.51; N162 1.38 8.00 17.60; N174 3.61 9.90 17.39; C184 1.80 14.52 17.26; C185 2.32 13.13 16.91; N186 1.36 12.03 17.15; C187 0.73 12.11 18.49; H188 2.54 15.26 16.93; H189 1.65 14.66 18.33; H190 0.86 14.72 16.74; H191 3.25 12.93 17.45; H192 2.55 13.10 15.84; H193 0.07 12.98 18.57; H194 1.49 12.20 19.26; H195 0.16 11.20 18.66; N196 -0.42 9.93 16.61; N197 -1.27 10.99 16.14; H198 0.62 12.20 16.47; H199 -0.93 9.32 17.23; H200 -1.70 11.48 16.92; H201 -2.03 10.60 15.58"}, "notes_on_the_results": {"doubts": ["The path's start lies 0.56 eV above the adsorbed complex. No path up to it was converged, so a higher saddle may lie there. Or a much easier way may start from that complex."]}, "run_times": ["search for the lowest product with the learned potential PET-MAD and D3(BJ), 2 runs (201 to 208 atoms): 843 to 1,248 s each on 16 vCPUs (AMD EPYC, Intel Xeon).", "first guesses at the step's saddles with the learned potential PET-MAD and D3(BJ), 2 runs (201 to 208 atoms): 1,137 to 1,468 s each on 16 vCPUs (AMD EPYC, Intel Xeon).", "relaxations with a learned potential, and not DFT, 3 runs (188 to 201 atoms): 47 to 85 s each on one shared H100.", "checks of the proposed structures with the learned potential PET-MAD and D3(BJ), 3 runs (201 to 208 atoms): 82 to 2,980 s each on 8 vCPUs (AMD EPYC).", "r²SCAN+rVV10 relaxation in our DFT code, with the learned potential PET-MAD choosing the steps, 16 runs (159 to 201 atoms): 34 to 218 s each on 16 vCPUs (AMD EPYC).", "r²SCAN+rVV10 single point in our DFT code, with a search for lower electronic states, 19 runs (159 to 201 atoms): 48 to 239 s each on 16 vCPUs (AMD EPYC, Intel Xeon).", "r²SCAN+rVV10 relaxation of a molecule in our DFT code, with the learned potential PET-MAD choosing the steps (49 atoms): 59 s on 16 vCPUs (AMD EPYC).", "r²SCAN+rVV10 single point of a molecule in our DFT code, with a search for lower electronic states (49 atoms): 69 s on 16 vCPUs (AMD EPYC).", "search for the step's paths with the learned potential PET-MAD and D3(BJ) (201 atoms): 12,216 s on 16 vCPUs (AMD EPYC).", "searches for saddles and their ends with a learned potential, and not DFT, 3 runs (201 atoms): 42 to 899 s each on one shared H100.", "turning groups about their bonds, with no energies: 3 s on 4 vCPUs (AMD EPYC).", "r²SCAN+rVV10 relaxation of a molecule in our DFT code, with the learned potential PET-MAD choosing the steps, 3 runs (6 to 13 atoms): 12 to 37 s each on 8 vCPUs (AMD EPYC).", "r²SCAN+rVV10 single point of a molecule in our DFT code, with a search for lower electronic states, 3 runs (6 to 13 atoms): 12 to 24 s each on 8 vCPUs (AMD EPYC).", "r²SCAN+rVV10 search for saddles and their ends in our DFT code, with the learned potential PET-MAD choosing the steps (201 atoms): 2,569 s on 16 vCPUs (AMD EPYC).", "rev-vdW-DF2 single point in our DFT code, with a search for lower electronic states, 2 runs (188 to 195 atoms): 45 to 74 s each on 16 vCPUs (AMD EPYC).", "RPBE single point in our DFT code, with a search for lower electronic states, 2 runs (188 to 195 atoms): 30 to 44 s each on 16 vCPUs (AMD EPYC).", "HSE06-D3(BJ) single point in our DFT code, with a search for lower electronic states (188 atoms): 13 s on one H200.", "ωB97M-V single point in our DFT code, with a search for lower electronic states, 2 runs (188 to 195 atoms): 25 to 30 s each on one H200.", "rev-vdW-DF2 single point of a molecule in our DFT code, with a search for lower electronic states, 2 runs (6 to 13 atoms): 9 to 17 s each on 8 vCPUs (AMD EPYC).", "RPBE single point of a molecule in our DFT code, with a search for lower electronic states, 2 runs (6 to 13 atoms): 5 to 13 s each on 8 vCPUs (AMD EPYC).", "HSE06-D3(BJ) single point of a molecule in our DFT code, with a search for lower electronic states, 2 runs (6 to 13 atoms): 11 to 25 s each on 8 vCPUs (AMD EPYC).", "ωB97M-V single point of a molecule in our DFT code, with a search for lower electronic states, 2 runs (6 to 13 atoms): 32 to 60 s each on 8 vCPUs (AMD EPYC).", "HSE06-D3(BJ) single point in our DFT code, with a search for lower electronic states (195 atoms): 18 s on one H100.", "rev-vdW-DF2 single points on 4 structures in our DFT code, with a search for lower electronic states (201 atoms): 261 s on 16 vCPUs (AMD EPYC).", "RPBE single points on 4 structures in our DFT code, with a search for lower electronic states (201 atoms): 241 s on 16 vCPUs (Intel Xeon).", "HSE06-D3(BJ) single points on 4 structures in our DFT code, with a search for lower electronic states (201 atoms): 59 s on one H200.", "ωB97M-V single points on 4 structures in our DFT code, with a search for lower electronic states (201 atoms): 125 s on one H200.", "r²SCAN+rVV10 force constants by finite differences in our DFT code, 5 runs (188 to 201 atoms): 529 to 1,337 s each on 16 vCPUs (AMD EPYC, Intel Xeon).", "r²SCAN+rVV10 force constants by finite differences in our DFT code, 2 runs (6 to 13 atoms): 62 to 179 s each on 8 vCPUs (AMD EPYC, Intel Xeon)."]}